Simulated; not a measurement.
{"formula": "Sc2Mg2Ag2AuZn", "space_group": "P-4m2", "property": "surface energy and work function", "of": {"face": "(1 0 0)", "terminations": ["ScMgAgAu, with ScMgAgZn at 2.35 Å beneath it as cut", "ScMgAgZn, with ScMgAgAu at 2.35 Å beneath it as cut"]}, "method": {"name": "r²SCAN on a slab", "program": "dft", "known_error": "In our r²SCAN tests, work functions were 0.2 eV too low on average and up to 0.7 (37 faces of 16 crystals), and five elements' mean surface energies within 21% of measurement; compounds' are untested."}, "notes": ["The surface stress is rough: in our test on one face of a metal, it went from 0.8 to 1.9 N/m with the mesh and the thickness.", "The slab's two sides differ, so its energy and stress are their means, and any pair of numbers is in the order of the terminations.", "The slab is bare and stoichiometric. A learned potential (PET-OMat) chose its cut and starting positions, from which r²SCAN relaxed it, with its middle held. A reconstruction may have been missed, and no other thickness was tried.", "The values leave out spin–orbit coupling."], "values": {"mean_surface_energy_J_per_m2": 1.18, "work_function_eV": [3.77, 3.85], "mean_tensile_surface_stress_averaged_over_directions_N_per_m": 0.9, "outer_atoms_move_out_from_slab_middle_A": [{"Sc": 0.03, "Mg": 0.01, "Ag": -0.1, "Au": -0.18}, {"Sc": -0.03, "Mg": -0.02, "Ag": -0.05, "Zn": -0.06}]}, "structure": {"cell": {"a": 4.701, "c": 6.661}, "sites": [["Sc", "2g", 0, 0.5, 0.249], ["Mg", "2g", 0, 0.5, 0.7487], ["Ag", "1a", 0, 0, 0], ["Ag", "1c", 0.5, 0.5, 0.5], ["Au", "1b", 0.5, 0.5, 0], ["Zn", "1d", 0, 0, 0.5]], "relaxed_in": "r²SCAN", "starting_structure": "a calculated one from the Open Quantum Materials Database", "slab": {"atoms": 24, "thickness_A": 14.1, "surface_cell": {"a": 4.7, "b": 6.66, "gamma": 90.0}}}, "ground_state": {"method": "r²SCAN", "program": "dft", "energy_above_hull_meV_per_atom": 15, "magnetic_order": "none"}, "notes_on_the_results": {"notes": ["The cut breaks 12.8 Sc–Mg (3.32 Å), 6.4 Ag–Au (3.32 Å), 6.4 Ag–Zn (3.32 Å), 6.4 Mg–Ag (2.88 to 2.89 Å), 6.4 Sc–Ag (2.88 Å), 3.2 Mg–Au (2.89 Å), 3.2 Mg–Zn (2.88 Å), 3.2 Sc–Au (2.88 Å) and 3.2 Sc–Zn (2.88 Å) bonds per nm², for the two new faces together."]}, "run_times": {"this_property": ["The learned potential PET-OMat, first guess at the structure, which DFT may not use (8 atoms): 12 s on 4 vCPUs (Intel Xeon).", "The learned potential PET-OMat, screening and relaxations of candidate slabs, 4 runs (at most 112 atoms): from 30 s (1 face) to 2.5 min (13 faces) on 16 vCPUs (AMD EPYC), summing to 4.2 min.", "r²SCAN relaxation in a fixed cell, 5 runs (cell with vacuum, 4 steps): from 30 s (16 atoms, 64 k-points) to 71 s (24 atoms, 48 k-points) on 16 vCPUs (Intel Xeon), summing to 4.2 min.", "r²SCAN single point, 5 runs (cell with vacuum): from 45 s (16 atoms, 144 k-points) to 75 s (24 atoms, 84 k-points) on 16 vCPUs (Intel Xeon), summing to 5.1 min.", "r²SCAN single point, 3 runs (8 atoms): from 49 s (1,440 k-points) to 2.1 min (1,428 k-points) on 4 vCPUs (Intel Xeon), summing to 4.5 min.", "Together these used 3.9 vCPU-hours.", "These runs were for 5 cuts of its faces together."]}}